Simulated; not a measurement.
{"formula": "AgHgAsS3", "space_group": "Cc", "property": "Seebeck coefficient against doping and temperature", "of": {"carriers": "electrons"}, "method": {"name": "Boltzmann equation at a constant relaxation time, on r²SCAN's bands with spin–orbit coupling", "program": "The DFT code and BoltzTraP2 26.3.1", "known_error": "In our only tests with gaps over 1 eV in r²SCAN, on three oxides and TiCoSb, whose gaps reach 2.2 eV, it fell short of all 14 measured coefficients, typically by a third."}, "notes": ["BoltzTraP2 interpolated the bands from 250 k-points that symmetry leaves distinct, and misses further points near the edges by about 1 meV.", "Each mass is that of one parabolic band with as many electrons and the same conductivity or Seebeck coefficient.", "The values without an axis are for grains of all orientations side by side. In so low a symmetry the axes are the conductivity's principal ones, which are found anew at each doping and temperature.", "While one sign of carrier conducts, the coefficient depends on how the relaxation time changes with energy, and not on its length. The second set of values has scattering in proportion to the density of states, which in doped crystals missed measurements by more, nearly always falling short, and sometimes had the wrong sign.", "The highest power factor is sought among the dopings of 10¹⁷ to 10²¹ per cm³ that give the coefficient the carriers' own sign, and leave the Fermi level within 0.5 eV of the gap.", "Doping only moves the Fermi level in the static crystal's bands, which is crude at 10²¹ per cm³. Phonon drag and polarons are left out, and whether the crystal can be so doped or so heated isn't calculated.", "The remaining notes are on the crystal's structure and ground state.", "r²SCAN puts Cu's and Ag's filled d levels too high, so such a compound's gap is typically 0.6 to 1.1 eV too narrow, and can close."], "caution": "Some of these results are doubtful; see the notes after them.", "values": {"net_doping_per_cm3": [1e+18, 1e+19, 1e+20, 1e+21], "seebeck_coefficient_microvolt_per_K": {"300 K": [-448, -253, -87, -32], "600 K": [-531, -334, -150, -57], "900 K": [-586, -389, -201, -81]}, "seebeck_coefficient_with_scattering_by_density_of_states_microvolt_per_K": {"300 K": [-408, -217, -61, 40], "600 K": [-487, -291, -107, 38], "900 K": [-531, -333, -141, 20]}, "seebeck_coefficient_by_axis_microvolt_per_K": {"best conducting": {"300 K": [-439, -244, -80, -35], "600 K": [-520, -324, -141, -61], "900 K": [-576, -379, -193, -82]}, "second": {"300 K": [-455, -260, -92, -25], "600 K": [-539, -342, -156, -49], "900 K": [-593, -395, -205, -78]}, "third": {"300 K": [-463, -267, -95, -40], "600 K": [-545, -348, -159, -65], "900 K": [-598, -401, -210, -87]}}, "conductivity_over_relaxation_time_1e18_per_ohm_m_s": {"300 K": [0.046, 0.46, 4.5, 29], "600 K": [0.044, 0.44, 4.3, 27], "900 K": [0.041, 0.41, 3.9, 24]}, "conductivity_over_relaxation_time_by_axis_1e18_per_ohm_m_s": {"best conducting": {"300 K": [0.069, 0.69, 6.2, 36], "600 K": [0.063, 0.62, 5.7, 33], "900 K": [0.055, 0.54, 5.0, 30]}, "second": {"300 K": [0.046, 0.46, 4.9, 34], "600 K": [0.047, 0.48, 4.8, 31], "900 K": [0.045, 0.45, 4.4, 28]}, "third": {"300 K": [0.021, 0.22, 2.4, 17], "600 K": [0.023, 0.23, 2.4, 16], "900 K": [0.023, 0.23, 2.2, 15]}}, "undoped_seebeck_coefficient_microvolt_per_K": {"900 K": -574}, "undoped_seebeck_coefficient_with_scattering_by_density_of_states_microvolt_per_K": {"900 K": -840}, "undoped_seebeck_coefficient_by_axis_microvolt_per_K": {"best conducting": {"900 K": -538}, "second": {"900 K": -762}, "third": {"900 K": -363}}, "undoped_conductivity_over_relaxation_time_1e18_per_ohm_m_s": {"900 K": 0.00083}, "undoped_conductivity_over_relaxation_time_by_axis_1e18_per_ohm_m_s": {"best conducting": {"900 K": 0.0011}, "second": {"900 K": 0.00082}, "third": {"900 K": 0.00054}}, "undoped_carriers_of_each_sign_per_cm3": {"900 K": 1.7e+16}, "fermi_level_above_the_conduction_band_bottom_eV": {"300 K": [-0.07, -0.01, 0.1, 0.42], "600 K": [-0.2, -0.07, 0.08, 0.39], "900 K": [-0.34, -0.16, 0.04, 0.36]}, "conductivity_mass_in_electron_masses": {"300 K": [0.62, 0.62, 0.62, 0.98], "600 K": [0.63, 0.64, 0.65, 1.1], "900 K": [0.69, 0.7, 0.73, 1.2]}, "seebeck_mass_in_electron_masses": {"300 K": [0.7, 0.7, 0.66, 1.1], "600 K": [0.67, 0.67, 0.66, 0.97], "900 K": [0.69, 0.69, 0.7, 0.95]}, "highest_power_factor_over_relaxation_time_1e10_W_per_m_K2_s": {"300 K": 3.9, "600 K": 9.7, "900 K": 17}, "doping_at_that_power_factor_per_cm3": {"300 K": 4e+19, "600 K": 1e+20, "900 K": 3e+20}, "seebeck_coefficient_at_that_power_factor_microvolt_per_K": {"300 K": -140, "600 K": -144, "900 K": -134}, "gap_of_these_bands_eV": 1.5}, "structure": {"cell": {"a": 6.701, "b": 11.339, "c": 7.848, "beta": 114.13}, "sites": [["Ag", "4a", 0, 0.0195, 0], ["Hg", "4a", 0.0231, 0.3189, 0.5332], ["As", "4a", 0.0278, 0.3528, 0.0485], ["S", "4a", 0.3953, 0.375, 0.1936], ["S", "4a", 0.4268, 0.0093, 0.1742], ["S", "4a", 0.469, 0.2855, 0.7377]], "relaxed_in": "r²SCAN", "starting_structure": "a measured one from the Crystallography Open Database"}, "ground_state": {"method": "r²SCAN", "program": "dft", "energy_above_hull_meV_per_atom": 4, "magnetic_order": "none"}, "notes_on_the_results": {"notes": ["The bands have a gap of 1.50 eV, against a gap of 1.51 eV without spin–orbit coupling.", "Within 0.3 eV of their bottom, the conduction bands have minima at Γ (one valley).", "The undoped values hang on the gap, and the coefficient above all on the assumption that electrons and holes have the same relaxation time. At 900 K they hold only for a perfect crystal, since a real one's defects can outnumber so few carriers. At 900 K the coefficient can be tens of μV/K off, since the sums count no state over 18 kT from the Fermi level. At 300 and 600 K the gap is too wide for the sums to give them."]}, "run_times": {"this_property": ["r²SCAN+SOC single point with band energies, 3 runs (12 atoms, 36 k-points): from 30 s (bands at 55 k-points) to 68 s (bands at 155 k-points) on 16 vCPUs (AMD EPYC), summing to 2.6 min.", "BoltzTraP2, band interpolation and Boltzmann transport (12 atoms, 16 bands, 250 irreducible k-points): 11 s on 4 vCPUs (Intel Xeon).", "BoltzTraP2, band interpolation and search for valleys (12 atoms, 16 bands, 250 irreducible k-points): 5 s on 4 vCPUs (Intel Xeon).", "Together these used 43 vCPU-minutes."]}}